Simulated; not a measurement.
{"formula": "Ba2ZnO3", "space_group": "C2/c", "property": "Seebeck coefficient against doping and temperature", "of": {"carriers": "electrons"}, "method": {"name": "Boltzmann equation at a constant relaxation time, on r²SCAN's bands with spin–orbit coupling", "program": "The DFT code and BoltzTraP2 26.3.1", "known_error": "In our only tests with gaps over 1 eV in r²SCAN, on three oxides and TiCoSb, whose gaps reach 2.2 eV, it fell short of all 14 measured coefficients, typically by a third."}, "notes": ["BoltzTraP2 interpolated the bands from 198 k-points that symmetry leaves distinct, and misses further points near the edges by about 4 meV.", "Each mass is that of one parabolic band with as many electrons and the same conductivity or Seebeck coefficient.", "The values without an axis are for grains of all orientations side by side. In so low a symmetry the axes are the conductivity's principal ones, which are found anew at each doping and temperature.", "While one sign of carrier conducts, the coefficient depends on how the relaxation time changes with energy, and not on its length. The second set of values has scattering in proportion to the density of states, which in doped crystals missed measurements by more, nearly always falling short, and sometimes had the wrong sign.", "The highest power factor is sought among the dopings of 10¹⁷ to 10²¹ per cm³ that give the coefficient the carriers' own sign, and leave the Fermi level within 0.5 eV of the gap.", "Doping only moves the Fermi level in the static crystal's bands, which is crude at 10²¹ per cm³. Phonon drag and polarons are left out, and whether the crystal can be so doped or so heated isn't calculated.", "The remaining notes are on the crystal's structure and ground state.", "A crystal with this formula and space group has been made, but this one began from another, predicted structure, and needn't have the same arrangement of atoms.", "The gap in r²SCAN is typically 20 to 30% too narrow, by our tests."], "caution": "Some of these results are doubtful; see the notes after them.", "structure": {"cell": {"a": 10.648, "b": 6.598, "c": 6.818, "beta": 112.9}, "sites": [["Ba", "8f", 0.1628, 0.1643, 0.1909], ["Zn", "4e", 0, 0.6003, 0.25], ["O", "4e", 0, 0.8922, 0.25], ["O", "8f", 0.1588, 0.4783, 0.447]], "relaxed_in": "r²SCAN", "starting_structure": "a calculated one from the Alexandria database"}, "values": {"net_doping_per_cm3": [1e+18, 1e+19, 1e+20, 1e+21], "seebeck_coefficient_microvolt_per_K": {"300 K": [-381, -192, -59, null], "600 K": [-472, -277, -110, null], "900 K": [-526, -330, -150, null]}, "seebeck_coefficient_with_scattering_by_density_of_states_microvolt_per_K": {"300 K": [-330, -149, -34, null], "600 K": [-420, -228, -70, null], "900 K": [-472, -276, -102, null]}, "seebeck_coefficient_by_axis_microvolt_per_K": {"best conducting": {"300 K": [-381, -193, -59, null], "600 K": [-473, -278, -112, null], "900 K": [-529, -332, -154, null]}, "second": {"300 K": [-380, -192, -58, null], "600 K": [-471, -276, -108, null], "900 K": [-524, -328, -148, null]}, "third": {"300 K": [-380, -192, -58, null], "600 K": [-471, -276, -109, null], "900 K": [-524, -328, -148, null]}}, "conductivity_over_relaxation_time_1e18_per_ohm_m_s": {"300 K": [0.066, 0.65, 6.1, null], "600 K": [0.063, 0.63, 5.9, null], "900 K": [0.06, 0.6, 5.7, null]}, "conductivity_over_relaxation_time_by_axis_1e18_per_ohm_m_s": {"best conducting": {"300 K": [0.074, 0.73, 6.8, null], "600 K": [0.071, 0.71, 6.7, null], "900 K": [0.068, 0.68, 6.5, null]}, "second": {"300 K": [0.064, 0.63, 5.8, null], "600 K": [0.061, 0.6, 5.6, null], "900 K": [0.057, 0.57, 5.4, null]}, "third": {"300 K": [0.061, 0.6, 5.6, null], "600 K": [0.058, 0.58, 5.4, null], "900 K": [0.055, 0.55, 5.2, null]}}, "fermi_level_above_the_conduction_band_bottom_eV": {"300 K": [-0.05, 0.02, 0.18, null], "600 K": [-0.15, -0.03, 0.16, null], "900 K": [-0.28, -0.1, 0.14, null]}, "conductivity_mass_in_electron_masses": {"300 K": [0.43, 0.43, 0.47, null], "600 K": [0.45, 0.45, 0.48, null], "900 K": [0.47, 0.47, 0.49, null]}, "seebeck_mass_in_electron_masses": {"300 K": [0.42, 0.42, 0.43, null], "600 K": [0.42, 0.42, 0.43, null], "900 K": [0.43, 0.43, 0.44, null]}, "highest_power_factor_over_relaxation_time_1e10_W_per_m_K2_s": {"300 K": 2.6, "600 K": 7.2, "900 K": 13}, "doping_at_that_power_factor_per_cm3": {"300 K": 2e+19, "600 K": 7e+19, "900 K": 1e+20}, "seebeck_coefficient_at_that_power_factor_microvolt_per_K": {"300 K": -130, "600 K": -135, "900 K": -138}, "gap_of_these_bands_eV": 3.52}, "ground_state": {"method": "r²SCAN", "program": "dft", "energy_above_hull_meV_per_atom": 48, "magnetic_order": "none"}, "notes_on_the_results": {"notes": ["The bands have a gap of 3.52 eV, against a gap of 3.52 eV without spin–orbit coupling.", "Within 0.3 eV of their bottom, the conduction bands have minima at Γ (one valley).", "A null Seebeck coefficient at one doping is where the Fermi level would lie over 0.5 eV beyond the gap, which wasn't calculated.", "The remaining notes are on the crystal's structure and ground state.", "The crystal lies 48 meV per atom above another structure of this formula, a measured one (COD 2002534) in space group C2/c too but with its atoms arranged differently."]}, "run_times": {"this_property": ["r²SCAN+SOC single point with band energies, 3 runs (12 atoms, 48 k-points): from 10 s (bands at 48 k-points) to 18 s (bands at 131 k-points) on 16 vCPUs (AMD EPYC), summing to 46 s.", "BoltzTraP2, band interpolation and Boltzmann transport (12 atoms, 14 bands, 198 irreducible k-points): 10 s on 4 vCPUs (AMD EPYC).", "BoltzTraP2, band interpolation and search for valleys (12 atoms, 14 bands, 198 irreducible k-points): 5 s on 4 vCPUs (AMD EPYC).", "Together these used 13 vCPU-minutes."]}}